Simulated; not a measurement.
{"formula": "Co8O2(TeO6)(AsO4)2", "space_group": "P2_1/c", "property": "surface energy and band edges", "of": {"face": "(1 1 0)", "terminations": ["O (out of CoO), with Co (out of CoOAs) at 0.09 Å, O at 0.31 Å, half a plane of O at 0.92 Å, 2 Co at 1.07 Å and O at 1.63 Å beneath it as cut", "O, with half a plane of O at 0.54 Å, 2 Co at 0.65 Å, OAs (out of CoOAs) at 1.30 Å, Co (out of CoO) at 1.46 Å and O at 1.63 Å beneath it as cut"]}, "method": {"name": "r²SCAN+U (U = 2.3 eV on Co) on a slab", "program": "dft"}, "notes": ["The cut isn't flat, but goes round some atoms.", "The cut breaks 17.0 Co–O (1.96 to 2.30 Å) and 1.1 Te–O (1.94 Å) bonds per nm², for the two new faces together.", "The slab's two sides differ, so its energy and stress are their means, and any pair of numbers is in the order of the terminations.", "The slab is bare and stoichiometric. A learned potential (PET-OMat) chose its cut and starting positions, from which r²SCAN+U relaxed it, with its middle held.", "The values leave out spin–orbit coupling.", "The remaining notes are on the crystal's structure and ground state.", "The crystal's structure is within 0.1 Å of space group Cmce.", "In our tests on oxides, the gap in r²SCAN with a U missed measured ones by 0.5 eV on average, and was about as often too wide as too narrow.", "r²SCAN+U can choose the wrong magnetic order, or give one to a crystal that really has none.", "With a U, an order of the d orbitals can distort a crystal far more than it really does."], "caution": "Some of these results are doubtful; see the notes after them.", "values": {"mean_surface_energy_J_per_m2": null, "ionisation_energy_eV": null, "electron_affinity_eV": null}, "structure": {"cell": {"a": 12.238, "b": 8.494, "c": 6.033, "beta": 104.05}, "sites": [["Co", "4e", 0.1153, 0.1268, 0.555], ["Co", "4e", 0.1494, 0.7458, 0.3229], ["Co", "4e", 0.2721, 0.0272, 0.1353], ["Co", "4e", 0.3877, 0.7497, 0.9419], ["As", "4e", 0.3797, 0.1086, 0.6882], ["Te", "2a", 0, 0, 0], ["O", "4e", 0.0172, 0.7274, 0.5099], ["O", "4e", 0.1165, 0.0041, 0.8333], ["O", "4e", 0.1186, 0.0063, 0.2777], ["O", "4e", 0.2619, 0.7181, 0.6285], ["O", "4e", 0.2632, 0.23, 0.6297], ["O", "4e", 0.3717, 0.5054, 0.4127], ["O", "4e", 0.3729, 0.505, 0.9561], ["O", "4e", 0.4929, 0.2273, 0.7467]], "relaxed_in": "r²SCAN+U (U = 2.3 eV on Co)", "starting_structure": "a measured one from the Crystallography Open Database", "slab": {"atoms": 162, "thickness_A": 20.7, "surface_cell": {"a": 6.03, "b": 14.9, "gamma": 78.5}}}, "ground_state": {"method": "r²SCAN+U", "program": "dft", "energy_above_hull_meV_per_atom": 0, "magnetic_order": "antiferromagnetic"}, "notes_on_the_results": {"notes": ["The slab, or the cell that it's set against, may not have kept the crystal's state of spins and orbitals, since the slab has under a quarter of that cell's gap. So its figures are unreliable, and none is given as a value.", "In the slab's middle, the orbitals that have a U started from the crystal's own filling. Near its faces they went on from a thinner slab's, which had started from that too. The free atoms were slightly shaken. Some or all of the outer Co ions ended in another filling than the crystal's. The outer ions' other fillings weren't searched, and one may lie lower.", "The remaining notes are on the crystal's structure and ground state.", "The crystal's relaxation began in space group Cmce with 54 atoms in the primitive cell, and didn't keep that symmetry."], "on_the_method": {"known_error": "None applies, since it gives no value."}}, "run_times": {"this_property": ["The learned potential PET-OMat, first guess at the structure, which DFT may not use (54 atoms): 15 s on 4 vCPUs (AMD EPYC).", "The learned potential PET-OMat, screening and relaxations of candidate slabs, 5 runs: from 10 s (at most 96 atoms) to 18 min (at most 194 atoms, 11 faces) on 16 vCPUs, summing to 26 min.", "r²SCAN+U single point, 9 runs (spin-polarised): from 74 s (54 atoms, 12 k-points, cell with vacuum) to 60 min (162 atoms, 8 k-points, cell with vacuum) on 16 vCPUs (Intel Xeon), summing to 3.0 h.", "r²SCAN+U single point, 2 runs (162 atoms, 36 k-points, spin-polarised, cell with vacuum): 26 min to 2.7 h each on 32 vCPUs.", "r²SCAN+U relaxation in a fixed cell, 5 runs (spin-polarised): from 3.7 min (54 atoms, 36 k-points, 7 steps) to 31 min (108 atoms, 18 k-points, cell with vacuum, 7 steps) on 16 vCPUs, summing to 71 min.", "r²SCAN+U relaxation in a fixed cell, 2 runs (spin-polarised): 35 min (162 atoms, 18 k-points, cell with vacuum, 7 steps) and 41 min (54 atoms, 360 k-points, 10 steps) on 32 vCPUs (Intel Xeon).", "HSE06 single point with band energies (54 atoms, 12 k-points, bands at 1 k-point, spin-polarised): 3.9 min on 32 vCPUs (Intel Xeon).", "r²SCAN+U single point with band energies (54 atoms, 16 k-points, bands at 1 k-point, spin-polarised): 2.0 min on 16 vCPUs (Intel Xeon).", "HSE06 single point, with its SCF unconverged, 2 runs (108 atoms, 8 k-points, spin-polarised, cell with vacuum): 2.3 to 3.3 h each on 32 vCPUs (Intel Xeon).", "r²SCAN+U single point, out of memory (162 atoms, 45 k-points, spin-polarised, cell with vacuum): 79 s on 32 vCPUs (AMD EPYC).", "Together these used 398 vCPU-hours.", "These runs were for 3 cuts of its faces together."]}}